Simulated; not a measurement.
{"formula": "YAg2", "space_group": "I4/mmm", "property": "relaxed structure and ground state", "method": {"name": "rVV10", "program": "VASP 6.6.1", "in_general": "The crystal is relaxed with density functional theory in VASP, a plane-wave PAW code, using rVV10, a nonlocal van der Waals functional, with spin. DFT starts from a learned potential's guess (PET-MAD or PET-OMat) where that lies near the starting structure, and from the starting structure too where the guess goes far. A few collinear magnetic orders are tried wherever a moment survives, and the relaxation keeps the starting symmetry unless such an order lowers it. All this is at 0 K, for perfectly ordered crystals, without zero-point energy, spin–orbit coupling or a Hubbard U. VASP gives the energies, forces and stresses, and our own optimiser moves the atoms and the cell, with the stress corrected for the finite cutoff."}, "structure": {"cell": {"a": 3.762, "c": 9.309}, "sites": [["Y", "2a", 0, 0, 0], ["Ag", "4e", 0, 0, 0.3309]], "relaxed_in": "rVV10", "starting_structure": "a calculated one from the Materials Project", "before_relaxation": {"space_group": "I4/mmm", "cell": {"a": 3.72, "c": 9.217}, "sites": [["Y", "2a", 0, 0, 0], ["Ag", "4e", 0, 0, 0.3293]]}}, "values": {"volume_Å3_per_atom": 21.96, "density_g_per_cm3": 7.68, "formation_energy_eV_per_atom": -0.348, "band_gap_eV": 0.0, "magnetic_order": "none"}, "notes_on_the_results": {"notes": ["Relaxed YAg₂: space group I4/mmm, 3 atoms in the primitive cell, 21.96 Å³ per atom, 7.68 g/cm³", "Neighbours: Y has 10 Ag (2 at 3.08 and 8 at 3.09 Å). Ag has 5 Ag (4 at 3.06 and 1 at 3.15 Å) and 5 Y (1 at 3.08 and 4 at 3.09 Å). The shortest Y–Y distance is 3.76 Å.", "Formation energy: −0.348 eV per atom, from hcp Y (space group P6_3/mmc) and fcc Ag (space group Fm-3m).", "Magnetism: no moments. No lower state came from starting with parallel spins.", "Band gap (rVV10): none, so it is a metal. The density of states at the Fermi level, averaged over about 0.1 eV, is 0.43 per eV per atom."]}, "run_times": {"this_calculation": ["VASP, rVV10 single point, 3 runs (3 atoms, light settings): from 28 s (400 k-points) to 1.9 min (400 k-points, spin-polarised) on 16 vCPUs, summing to 2.8 min.", "The learned potential PET-OMat, finite-difference Hessian to precondition DFT's relaxation, 2 runs (3 atoms): 8 to 11 s each on 4 vCPUs (AMD EPYC).", "VASP, rVV10 relaxation, 2 runs (3 atoms): 2.0 min (288 k-points, 4 steps) and 3.4 min (1,600 k-points, 3 steps) on 16 vCPUs (AMD EPYC).", "VASP, rVV10 single point with band energies (3 atoms, 864 k-points, bands at 153 k-points): 37 s on 16 vCPUs (AMD EPYC).", "Together these used 2.4 vCPU-hours."]}}